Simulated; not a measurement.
{"formula": "SrCa4O5", "space_group": "C2/m", "property": "surface energy and band edges", "of": {"face": "(3 1 -2)", "termination": "SrCa4O5, with SrCa4O5 at 2.44 Å beneath it as cut"}, "method": {"name": "r²SCAN on a slab, with HSE06 for the band edges that are marked so", "program": "dft", "known_error": "In our tests on ten faces, ionisation energies were on average 0.4 eV off in HSE06 and 0.8 in r²SCAN, and up to 1.1 and 1.7 too low (MgO), and seven faces' affinities 0.3 and 0.4 eV off on average, and up to 0.9 and 1.2; the surface energy is untested."}, "notes": ["The band edges are the crystal's own, and leave out the face's states in the gap.", "The cut breaks 13.5 Ca–O (2.37 to 2.44 Å) and 3.4 Sr–O (2.51 Å) bonds per nm², for the two new faces together.", "The slab is bare and stoichiometric. A learned potential (PET-OMat) chose its cut and starting positions, from which r²SCAN relaxed it, with its middle held. A reconstruction may have been missed.", "The remaining notes are on the crystal's structure and ground state.", "The gap in r²SCAN is typically 20 to 30% too narrow, by our tests."], "caution": "Some of these results are doubtful; see the notes after them.", "structure": {"cell": {"a": 11.429, "b": 3.44, "c": 8.452, "beta": 119.49}, "sites": [["Sr", "2a", 0, 0, 0], ["Ca", "4i", 0.1979, 0, 0.7962], ["Ca", "4i", 0.399, 0, 0.5952], ["O", "2c", 0, 0, 0.5], ["O", "4i", 0.2039, 0, 0.3082], ["O", "4i", 0.3951, 0, 0.1074]], "relaxed_in": "r²SCAN", "starting_structure": "a calculated one from the Alexandria database", "slab": {"atoms": 80, "thickness_A": 19.5, "surface_cell": {"a": 7.7, "b": 7.71, "gamma": 90.0}}}, "values": {"surface_energy_J_per_m2": 0.73, "ionisation_energy_eV": 4.23, "electron_affinity_eV": 0.14, "ionisation_energy_hse06_eV": 4.84, "electron_affinity_hse06_eV": -0.32, "gap_at_face_eV": 3.35, "filled_surface_states_above_valence_top_eV": 0.14, "empty_surface_states_below_conduction_bottom_eV": 0.6, "tensile_surface_stress_averaged_over_directions_N_per_m": 2.0, "outer_atoms_move_out_from_slab_middle_A": {"O": -0.06, "Ca": -0.07, "Sr": 0.14}}, "ground_state": {"method": "r²SCAN", "program": "dft", "energy_above_hull_meV_per_atom": 20, "magnetic_order": "none"}, "notes_on_the_results": {"notes": ["The lowest of the face's empty states lies only 0.75 eV under the vacuum level, and so may reach well outside the face."]}, "run_times": {"this_property": ["The learned potential PET-OMat, first guess at the structure, which DFT may not use (10 atoms): 9 s on 4 vCPUs (AMD EPYC).", "The learned potential PET-OMat, screening and relaxations of candidate slabs, 3 runs (at most 128 atoms): from 33 s (1 face) to 4.3 min (18 faces) on 16 vCPUs, summing to 5.6 min.", "r²SCAN relaxation in a fixed cell, 2 runs (50 atoms, cell with vacuum, 4 steps): 45 s (5 k-points) and 2.4 min (9 k-points) on 4 vCPUs (Intel Xeon).", "r²SCAN relaxation in a fixed cell, 4 runs (cell with vacuum): from 35 s (80 atoms, 5 k-points, 5 steps) to 58 s (80 atoms, 9 k-points, 4 steps) on 16 vCPUs (Intel Xeon), summing to 3.0 min.", "r²SCAN single point, 6 runs: from 15 s (10 atoms, 120 k-points) to 93 s (50 atoms, 12 k-points, cell with vacuum) on 4 vCPUs, summing to 4.3 min.", "r²SCAN single point, 6 runs (cell with vacuum): from 9 s (50 atoms, 4 k-points) to 63 s (80 atoms, 9 k-points) on 16 vCPUs, summing to 3.0 min.", "r²SCAN single point with band energies, 3 runs (cell with vacuum): from 1.9 min (80 atoms, 9 k-points, bands at 20 k-points) to 2.0 min (90 atoms, 6 k-points, bands at 17 k-points) on 16 vCPUs (Intel Xeon), summing to 6.0 min.", "r²SCAN single point with band energies, 2 runs (10 atoms, bands at 1 k-point): 6 s (36 k-points) and 7 s (54 k-points) on 4 vCPUs (Intel Xeon).", "HSE06 single point, 4 runs: from 8 s (10 atoms, 36 k-points) to 1.9 min (60 atoms, 4 k-points, cell with vacuum) on 16 vCPUs (Intel Xeon), summing to 4.3 min.", "Together these used 6.4 vCPU-hours.", "These runs were for 3 cuts of its faces together."]}}